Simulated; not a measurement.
{"formula": "PbCu2MnCl8", "space_group": "P-1", "property": "magnetic ground state among collinear orders", "method": {"name": "r²SCAN+U+rVV10 (U = 1.7 eV on Mn)", "program": "dft", "known_error": "On oxides and halides with a U in our tests, it told rightly whether a magnet has a net moment or is an antiferromagnet in 158 of 184, missed measured ordered moments by 0.3 μB on average, and gave an order to 10 of 11 that really have none. Its competing phases and elements may have used any of our builds. Put on one zero, their energies agreed within 0.13 meV per atom in nine of ten, but about one magnetic run in fifty ended in another state."}, "notes": ["The moments are spins alone, and a site's is that within a sphere whose radius is about 0.4 of its atom's shortest bond.", "A label such as Cl1 counts that element's sites, in the structure's order.", "The values with spin–orbit coupling rest on a further run, with no atom moved and the spins started along c. All the others leave it out.", "The polarisation is averaged over about 0.1 eV.", "r²SCAN binds monovalent Cu in halides too weakly against divalent Cu and the metal, by 0.3 to 0.5 eV for each Cu atom in our tests against measurement. So it makes the real CuCl, CuBr and CuI unstable, and halides with less Cu too stable."], "caution": "Some of these results are doubtful; see the notes after them.", "structure": {"cell": {"a": 5.98, "b": 6.437, "c": 8.185, "alpha": 108.18, "beta": 92.01, "gamma": 104.8}, "sites": [["Pb", "1a", 0, 0, 0], ["Cu", "2i", 0.4545, 0.6646, 0.1853], ["Mn", "1b", 0, 0, 0.5], ["Cl", "2i", 0.1107, 0.7926, 0.6619], ["Cl", "2i", 0.0963, 0.7284, 0.2077], ["Cl", "2i", 0.3845, 0.2475, 0.5474], ["Cl", "2i", 0.4819, 0.2855, 0.0728]], "relaxed_in": "r²SCAN+U+rVV10 (U = 1.7 eV on Mn)", "starting_structure": "a calculated one from the Alexandria database"}, "values": {"magnetic_order": "ferrimagnetic", "kind_of_order_is_decided_in_this_method": true, "net_moment_μB_per_formula_unit": 3.0, "magnetisation_T": 0.12, "site_moments_μB": {"Cu": -0.44, "Mn": 4.03, "Cl1": -0.03, "Cl3": -0.08, "Cl4": -0.08}, "spin_polarisation_at_fermi_level_percent": 100, "whole_band_gap_of_the_insulating_spin_eV": 3.65, "with_spin_orbit": {"sizes_of_spin_moments_μB": {"Cu": 0.44, "Mn": 4.03}, "net_spin_moment_μB_per_formula_unit": 3.0}, "without_it_on_the_same_k_points": {"sizes_of_spin_moments_μB": {"Cu": 0.44, "Mn": 4.03}, "net_spin_moment_μB_per_formula_unit": 3.0}, "list_of_orders": [{"order": "parallel spins on Mn with Cu opposed", "energy_meV_per_magnetic_atom": -57}, {"order": "spins opposed in all of the Mn–Mn pairs at 6.00 Å, none at 6.34 Å and all at 8.12 Å", "energy_meV_per_magnetic_atom": -54}, {"order": "spins opposed in none of the Mn–Mn pairs at 6.00 Å, all at 6.34 Å and all at 8.12 Å", "energy_meV_per_magnetic_atom": -52}, {"order": "spins opposed in all of the Mn–Mn pairs at 6.00 Å, all at 6.34 Å and none at 8.12 Å", "energy_meV_per_magnetic_atom": -50}, {"order": "parallel spins (0.3 μB on Cu)", "energy_meV_per_magnetic_atom": 0}]}, "ground_state": {"method": "r²SCAN+U+rVV10", "program": "dft", "energy_above_hull_meV_per_atom": 105}, "notes_on_the_results": {"notes": ["By their coarse meshes of k-points, the list's energies can be several meV off.", "The crystal's relaxation moved far from the starting structure.", "This is the lowest state found from 22 collinear starts. The list's distances and energies, per Mn, are from rougher runs with fewer k-points, on the structure relaxed from parallel spins. With the two compared states relaxed and with the full k-points, the best other state whose large spins aren't parallel lies 8.7 meV per Mn higher. The list leaves out further states, from −1.9 up.", "The electrons with a U may settle in several states, and this is the lowest that a search found in this cell.", "It is a half-metal, with its gap in the minority spin.", "The crystal comes out as a metal with its U, which suits insulators: a U favours moments, and an order of charges or orbitals that would open a gap can be missed."]}}